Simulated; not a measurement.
{"formula": "RhIrGe2", "space_group": "P2_1/m", "property": "Mössbauer parameters", "of": {"nucleus": "193Ir"}, "method": {"name": "r²SCAN", "program": "dft", "known_error": "These runs use's own PAW data, which differ from the ground state's."}, "notes": ["Spin–orbit coupling is left out, which can move the gradients at and beside Ir. In our tests it moved some heavy elements' by next to nothing, and Bi's in Bi₂Se₃ by over half."], "structure": {"cell": {"a": 5.612, "b": 3.472, "c": 6.322, "beta": 90.07}, "sites": [["Rh", "2e", 0.004, 0.25, 0.2928], ["Ir", "2e", 0.504, 0.25, 0.2066], ["Ge", "2e", 0.1949, 0.25, 0.9256], ["Ge", "2e", 0.6916, 0.25, 0.5723]], "relaxed_in": "r²SCAN", "starting_structure": "a calculated one from the Open Quantum Materials Database"}, "values": {"sites": {"Ir": {"isomer_shift_mm_per_s": -0.57, "quadrupole_splitting_mm_per_s": 3.33, "Vzz_1e21_V_per_m2": 21.2, "asymmetry": 0.34, "Vzz_axis": "along b"}}}, "ground_state": {"method": "r²SCAN", "program": "dft", "energy_above_hull_meV_per_atom": 0, "magnetic_order": "none"}, "notes_on_the_results": {"notes": ["The parameters are for atoms at rest. Velocities are for the γ ray of 73 keV. The splitting has the sign of eQVzz, for the ground level's tabulated quadrupole moment Q of +751 mb (Stone, IAEA, INDC(NDS)-0833, 2021).", "By Löwdin's projections in the DFT code, Ir's d orbitals hold 8.09 electrons, and dxy + dx²−y² − (dxz + dyz)/2 − dz² is −0.08, with z along the axis of Vzz. These counts move charge from anions to cations, so they compare only between sites with like neighbours, and to about 0.03 electron. A positive imbalance makes Vzz more positive, but uneven p orbitals, which aren't counted, often outweigh it.", "The isomer shift is against Ir metal, from the density at the nucleus by a straight line that is fitted to the measured shifts of 7 sites. So few sites make the known error itself unsure, and five of them are complex ions, which we calculated in salts of our own choice."]}, "run_times": {"this_property": ["r²SCAN single point with electric field gradients (8 atoms, 3,240 k-points): 90 s on 16 vCPUs (Intel Xeon).", "r²SCAN single point with electric field gradients on a coarser k-mesh as a check (8 atoms, 1,456 k-points): 2.0 min on 4 vCPUs (Intel Xeon).", "r²SCAN single point (8 atoms, 672 k-points): 9 s on 16 vCPUs (AMD EPYC).", "Together these used 34 vCPU-minutes."]}}